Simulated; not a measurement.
{"formula": "CdSe", "space_group": "P6_3mc", "property": "point defect", "of": {"defect": "Se on Cd's site", "site": ["Cd", "2a", 0, 0, 0]}, "method": {"name": "HSE06 supercell at one k-point, with the atoms held where r²SCAN+rVV10 left them after a search in PBEsol, and corrected for its size", "program": "VASP 6.6.1, with our DFT code for the band gap and the permittivities, and pydefect 0.10.1 for the correction", "known_error": "This sort of defect wasn't checked systematically, but donors' levels deeper than 0.1 eV were 0.3 eV from measured ones on average, and anion vacancies' 0.5 eV."}, "notes": ["Charges from +4 to −2 were calculated, in a supercell of 56 atoms whose images lie 11.4 Å apart. There, at one mean-value k-point, away from Γ, VASP relaxed 23 defect structures with PBEsol, and then, with r²SCAN+rVV10, the best at each charge that the defect held. A relaxation stops, often at its first step in the second functional, once it is predicted to gain under 4 meV more in the first or 8 meV in the second, and that gain is counted. One that runs out of steps may have up to 50 meV left. The size correction (after Kumagai and Oba) uses a static permittivity of 9.7 to 9.9 by axis. Of two sites it is on the one that is lowest at a charge of +4, by 0.02 eV in PBEsol. Its other charges were started only there, and on another site its levels may differ.", "The remaining notes are on the crystal's structure and ground state.", "A crystal with this formula and space group has been made, but this one began from another, predicted structure, and needn't have the same arrangement of atoms."], "caution": "Some of these results are doubtful; see the notes after them.", "values": {"host_band_gap_eV": 1.55, "stable_charges": [2, 1, 0], "transition_levels": [{"charges": "+2/+1", "above_valence_band_eV": 0.2, "below_conduction_band_eV": 1.35}, {"charges": "+1/0", "above_valence_band_eV": 0.51, "below_conduction_band_eV": 1.04}]}, "structure": {"cell": {"a": 4.316, "c": 14.081}, "sites": [["Cd", "2a", 0, 0, 0], ["Cd", "2b", "1/3", "2/3", 0.2501], ["Se", "2a", 0, 0, 0.1877], ["Se", "2b", "1/3", "2/3", 0.4379]], "relaxed_in": "r²SCAN+rVV10", "starting_structure": "a calculated one from the Open Quantum Materials Database"}, "ground_state": {"method": "r²SCAN+rVV10", "program": "our DFT code", "energy_above_hull_meV_per_atom": 0, "magnetic_order": "none"}, "notes_on_the_results": {"notes": ["VASP then ran HSE06 on five of the defect's structures and on the perfect cell, with the atoms held. Those are the states that were stable in r²SCAN or might become so, and the hybrid hasn't tested any other charge. The valence-band top is the perfect cell's highest level, moved by r²SCAN's step from its k-point to the true top, and the gap of 1.6 eV is HSE06's by our DFT code.", "As the Fermi level rises through the gap, the defect's charge goes from +2 to +1, then 0. (+2/+1) lies 0.20 eV above the valence-band top and 1.35 eV below the conduction-band bottom. (+1/0) lies 0.51 eV above the valence-band top and 1.04 eV below the conduction-band bottom. No negative state was found to be stable in the gap (though the crossing (0/−1) lies only 0.23 eV inside the conduction band).", "Counting from the valence-band top, the study from r²SCAN+rVV10's energies, in the same gap, has (+2/+1) at 0.16 eV; (+1/0) at 0.50 eV; (0/−2) at 1.53 eV.", "At a charge of +2, it has 4 Se at 2.55 to 2.63 Å, where Cd had 4 Se at 2.64 Å. At a charge of +1, with one unpaired electron and 77% of the atoms' spin on two Se, it has 4 Se at 2.54 to 3.09 Å, where Cd had 4 Se at 2.64 Å, and lies 0.5 Å off the site. At a charge of 0, it has 3 Se at 2.58 Å, where Cd had 4 Se at 2.64 Å (of which 1 Se is now 3.46 Å away), and lies 1.0 Å off the site.", "That near the valence-band top, and at so high a charge, (+2/+1) may not lie in the gap at all, given the error of the correction for the cell's size.", "Places off the site weren't searched at a charge of +4, and so small an ion may lie lower at one. Only the nearest neighbours are listed, so longer bonds may be left out.", "The remaining notes are on the crystal's structure and ground state.", "At its size, the gap in r²SCAN+rVV10 is typically 20 to 40% too narrow, by our tests, and can be under half the real one."]}, "run_times": {"this_property": ["Our DFT code, r²SCAN single point, 2 runs (8 atoms): 8 s (54 k-points) and 14 s (243 k-points) on 4 vCPUs (AMD EPYC).", "Our DFT code, r²SCAN single point with band energies, 3 runs (8 atoms): from 9 s (54 k-points, bands at 3 k-points) to 13 s (54 k-points, bands at 46 k-points) on 4 vCPUs (AMD EPYC), summing to 34 s.", "Our DFT code, HSE06 single point (8 atoms, 98 k-points): 45 s on 16 vCPUs (AMD EPYC).", "Our DFT code, r²SCAN DFPT Γ-point phonons, permittivity and Born charges with their ground state (8 atoms, 147 k-points, 400-point k-mesh for the density and further k-points of its own for the field's response): 86 s on 16 vCPUs (AMD EPYC).", "pydefect, finite-size charge corrections, 26 runs: 2 to 3 s each on 4 vCPUs, summing to 58 s.", "Its runs, timed or not, include those on the perfect crystal, and the semilocal search for the defect's structures."]}}